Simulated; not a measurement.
{"formula": "Nb2CAs", "space_group": "P6_3/mmc", "property": "a first look at the phonon spectrum and its stability", "method": {"name": "harmonic phonons in a learned potential, starting from the crystal as relaxed in r²SCAN", "program": "the learned potential PET-OMAD", "settings": {"potential": "PET-OMAD"}, "run_in": "PET-OMAD", "by_quantity": ["standard entropy: PET-OMAD, harmonic, on a structure that the potential relaxed and DFT didn't, at 298 K", "heat capacity: PET-OMAD, harmonic, at constant volume, on a structure that the potential relaxed and DFT didn't, at 298 K", "highest phonon at Γ without LO–TO splitting: PET-OMAD, harmonic, on a structure that the potential relaxed and DFT didn't"], "in_general": "The potential, and not DFT, relaxes the crystal. Force constants come from moving each atom in a supercell. A potential has no electric fields or spins, so the LO–TO splitting is missing. In PET-MAD, 14 of 217 non-magnetic crystals known at room temperature have imaginary modes, and nine in ten of the stable ones' entropies lie within 8% of measured ones (CRC Handbook; Robie and Hemingway, 1995). The potential gives the forces, and no DFT is run. Our own scripts relax the crystal, and find the force constants and frequencies at the calculated wavevectors. phonopy interpolates, and the scripts sum over its modes."}, "notes": ["Dispersion: every mode's frequency in cm⁻¹ along three lines from Γ, in the reciprocal axes of the conventional cell, up to the wave that doubles the primitive cell. A point with * is interpolated."], "structure": {"cell": {"a": 3.344, "c": 11.877}, "sites": [["Nb", "4f", "1/3", "2/3", 0.5944], ["C", "2a", 0, 0, 0], ["As", "2c", "1/3", "2/3", 0.25]], "relaxed_in": "r²SCAN", "starting_structure": "a calculated one from the Materials Project"}, "values": {"has_no_imaginary_phonon_by_a_learned_potential": true, "lowest_optical_phonon_at_Γ_(negative_if_imaginary)_by_a_learned_potential_in_cm⁻¹": 109, "highest_phonon_at_Γ_without_the_LO_shift_by_a_learned_potential_in_cm⁻¹": 603, "lowest_phonon_among_the_waves_that_double_the_cell_(negative_if_imaginary)_by_a_learned_potential_in_cm⁻¹": 62, "most_imaginary_phonon_(negative_or_0_if_there_is_none)_by_a_learned_potential_in_cm⁻¹": 0, "top_of_the_phonon_spectrum_by_a_learned_potential_in_cm⁻¹": 607, "mean_phonon_frequency_by_a_learned_potential_in_cm⁻¹": 287, "ratio_of_the_lowest_phonon_gap's_upper_edge_to_its_lower_(1_if_there_is_no_gap)_by_a_learned_potential": 1.8, "zero-point_energy_by_a_learned_potential_in_meV_per_atom": 53.4, "vibrational_entropy_at_298_K_by_a_learned_potential_in_J/(K·mol_of_atoms)": 23.3, "harmonic_heat_capacity_at_298_K_by_a_learned_potential_in_J/(K·mol_of_atoms)": 20.8}, "notes_on_the_results": {"notes": ["Harmonic phonons in the learned potential PET-OMAD, which learned PBEsol, from moving each atom in a supercell at least 13 Å across. The potential itself relaxed the crystal, to 14.06 Å³ per atom, and every value here is for that structure, which DFT didn't relax.", "Stability: no mode is imaginary at the wavevectors that were calculated, and the interpolation finds none between them, though it can miss a weak instability to a uniform strain.", "At Γ the optical modes are at 109 (×2), 128 (×2), 135, 186, 193 (×2), 197 (×2), 224 (×2), 253, 274, 290, 553, 554 and 603 (×4) cm⁻¹. The whole spectrum's top is 607 cm⁻¹.", "On the zone's boundary, where a wave doubles the cell, the lowest mode at each point is 62 cm⁻¹ at A, 142 cm⁻¹ at M and 144 cm⁻¹ at L. The softest has 70% of its kinetic energy on Nb and 26% on As, and moves the atoms mostly perpendicular to c.", "Branches, with each element's share of their kinetic energy: 18 from 0 to 290 cm⁻¹ (65% Nb, 33% As); 2 from 522 to 554 cm⁻¹ (96% C); 4 from 593 to 607 cm⁻¹ (96% C). The widest gap between them spans 232 cm⁻¹. The lowest gap runs from 290 to 522 cm⁻¹, and the frequency of its upper edge is 1.80 times that of its lower edge.", "The mean frequency is 287 cm⁻¹. By element it is 196 for Nb, 561 for C and 196 for As. At 298 K the root-mean-square displacement along one axis, averaged over all directions, is 0.057 Å for Nb, 0.065 Å for C and 0.061 Å for As.", "The zero-point energy is 53.4 meV per atom, and the vibrational free energy, with it, is 21 meV per atom at 298 K, −79 at 600 K and −268 at 1000 K. At 298 K the entropy is 23.3 and the heat capacity at constant volume 20.8 J/(K·mol of atoms), which is 83% of 3R. These leave out anharmonicity, thermal expansion and any part of the electrons or spins.", "Along (ζ, 0, 0), ζ = 0: 0 (×3), 109 (×2), 128 (×2), 135, 186, 193 (×2), 197 (×2), 224 (×2), 253, 274, 290, 553, 554, 603 (×4); ζ = 1/8*: 53, 64, 91, 96, 114, 120, 132, 174, 190, 194, 195, 198, 203, 222, 224, 251, 275, 284, 548, 549, 602, 602, 605, 606; ζ = 1/4: 89, 98, 121, 133, 141, 142, 160, 184, 184, 196, 201, 209, 220, 223, 227, 250, 272, 276, 538, 538, 600, 600, 604, 606; ζ = 3/8*: 119, 129, 146, 150, 160, 167, 171, 180, 191, 196, 203, 218, 220, 227, 244, 249, 259, 274, 528, 530, 597, 597, 598, 598; ζ = 1/2: 142, 144, 151, 151, 152, 168, 179, 194, 195, 200, 203, 216, 218, 228, 239, 255, 261, 264, 524, 527, 593, 593, 596, 596.", "Along (ζ, ζ, 0), ζ = 0: as above; ζ = 1/6*: 90, 117, 136, 138, 150, 152, 168, 179, 180, 197, 203, 215, 223, 228, 228, 248, 267, 276, 534, 535, 601, 602, 602, 603; ζ = 1/4: 120, 153, 153, 154, 166, 173, 174, 187, 187, 208, 209, 211, 226, 232, 247, 248, 248, 270, 525, 528, 595, 595, 600, 601; ζ = 1/3*: 140 (×2), 160 (×2), 167, 178, 190 (×2), 190, 211 (×2), 214, 223, 239, 241 (×2), 260 (×2), 522, 526, 596 (×2), 597 (×2); ζ = 1/2: 142, 144, 151, 151, 152, 168, 179, 194, 195, 200, 203, 216, 218, 228, 239, 255, 261, 264, 524, 527, 593, 593, 596, 596.", "Along (0, 0, ζ), ζ = 0: as above; ζ = 1/8*: 16 (×2), 21, 102 (×2), 130, 133 (×2), 188 (×2), 191, 202 (×2), 223 (×2), 251, 275, 289, 553, 554, 603 (×4); ζ = 1/4*: 31 (×2), 41, 90 (×2), 116, 143 (×2), 180 (×2), 202, 207 (×2), 222 (×2), 244, 278, 288, 553, 554, 603 (×4); ζ = 3/8*: 47 (×2), 62, 76 (×2), 99, 154 (×2), 172 (×2), 212 (×2), 214, 219 (×2), 236, 281, 286, 553, 554, 603 (×4); ζ = 1/2: 62 (×4), 81 (×2), 163 (×4), 216 (×4), 225 (×2), 284 (×2), 553 (×2), 603 (×4)."]}, "run_times": {"this_calculation": ["The learned potential PET-OMAD, relaxation, and finite-displacement phonons in a supercell (256 atoms, 48 displacements): 46 s on 4 vCPUs (AMD EPYC).", "phonopy, phonon spectrum and thermal properties from given force constants (8 atoms): 2 s on 4 vCPUs (AMD EPYC).", "phonopy, phonon dispersion from given force constants (8 atoms): 2 s on 4 vCPUs (AMD EPYC).", "Together these used 3.3 vCPU-minutes."]}}